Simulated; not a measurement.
{"formula": "ZrNF", "space_group": "P2_1/c", "property": "electric field gradients and quadrupole couplings", "method": {"name": "r²SCAN", "program": "dft", "known_error": "In our tests on 74 crystals, 83 quadrupole couplings of various elements lay typically 10% from the measured ones, and within 25% four times in five, though small ones can be far off."}, "notes": ["The gradients are for atoms at rest. Vzz is the tensor's principal value of largest size. A coupling is the size of eQVzz/h, for the isotope's tabulated quadrupole moment Q (Stone, IAEA, INDC(NDS)-0833, 2021).", "The remaining notes are on the crystal's structure and ground state.", "The gap in r²SCAN is typically 20 to 30% too narrow, by our tests."], "caution": "Some of these results are doubtful; see the notes after them.", "values": {"sites": {"Zr": {"Vzz_1e21_V_per_m2": 9.48, "asymmetry": 0.64, "isotope": "91Zr", "quadrupole_coupling_size_MHz": 40.3, "highest_NQR_line_MHz": 11.3}, "N": {"Vzz_1e21_V_per_m2": -0.5, "asymmetry": 0.85, "Vzz_axis": "at 26° to its shortest bond (to Zr)", "isotope": "14N", "quadrupole_coupling_size_MHz": 0.246, "highest_NQR_line_MHz": 0.237}, "F": {"Vzz_1e21_V_per_m2": -4.28, "asymmetry": 1.0}}}, "structure": {"cell": {"a": 5.376, "b": 5.323, "c": 5.395, "beta": 99.98}, "sites": [["Zr", "4e", 0.1796, 0.0214, 0.2848], ["N", "4e", 0.0374, 0.7473, 0.5092], ["F", "4e", 0.4508, 0.1708, 0.6591]], "relaxed_in": "r²SCAN", "starting_structure": "a calculated one from the Materials Project"}, "ground_state": {"method": "r²SCAN", "program": "dft", "energy_above_hull_meV_per_atom": 0, "magnetic_order": "none"}, "notes_on_the_results": {"notes": ["By Löwdin's projections, N's p orbital along the axis of Vzz holds 1.44 electrons, and the two across it 1.41 each on average. These counts move charge from anions to cations, so they compare only between sites with like neighbours, and to about 0.03 electron. In our tests an imbalance of under 0.2 electron followed the gradient poorly.", "Where the asymmetry is near 1, Vzz's sign and axis say little."]}, "run_times": {"this_property": ["r²SCAN single point with electric field gradients (12 atoms, 240 k-points): 12 s on 4 vCPUs (AMD EPYC).", "r²SCAN single point (12 atoms, 240 k-points): 25 s on 4 vCPUs (AMD EPYC).", "Together these used 2.5 vCPU-minutes."]}}